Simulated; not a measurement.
{"formula": "MgAu4Ge", "space_group": "C2/c", "property": "relaxed structure and formation energy", "method": {"name": "r²SCAN", "program": "dft", "known_error": "On alloys and other crystals with few anions or none in our tests, it missed measured formation enthalpies by 0.05 eV per atom and volumes by 1.5% on average. Its competing phases and elements may have used any of our builds. Put on one zero, their energies agreed within 0.13 meV per atom in nine of ten, but about one magnetic run in fifty ended in another state."}, "notes": ["The values with spin–orbit coupling rest on a further run, with no atom moved. All the others leave it out.", "The hull is built from a list of measured and predicted phases of these elements, in the same method. Most of those were relaxed by a learned potential and then loosely by DFT, which in a few left the potential's cell as it was.", "In our tests the cohesive energies of 22 transition metals missed by 0.4 eV per atom on average, and a compound carries its elements' errors in proportion.", "The states at the Fermi level are averaged over about 0.1 eV.", "A label such as Au1 counts that element's sites, in the structure's order.", "The formation energy is relative to hcp Mg, fcc Au and diamond Ge.", "Our list of phases has no other structure of this formula, so none was compared."], "structure": {"cell": {"a": 6.731, "b": 7.36, "c": 9.027, "beta": 108.15}, "sites": [["Mg", "4e", 0, 0.1439, 0.25], ["Au", "8f", 0.135, 0.1459, 0.585], ["Au", "8f", 0.1892, 0.3897, 0.0869], ["Ge", "4e", 0, 0.5804, 0.25]], "relaxed_in": "r²SCAN", "before_relaxation": {"source": "a calculated one from the Alexandria database", "space_group": "C2/c", "cell": {"a": 7.212, "b": 7.077, "c": 9.314, "beta": 111.89}, "sites": [["Mg", "4e", 0, 0.1312, 0.25], ["Au", "8f", 0.1586, 0.1315, 0.5828], ["Au", "8f", 0.1751, 0.3799, 0.0883], ["Ge", "4e", 0, 0.6158, 0.25]]}}, "values": {"formation_energy_eV_per_atom": -0.177, "energy_above_hull_meV_per_atom": 100, "cohesive_energy_eV_per_atom": 3.39, "band_gap_eV": 0.0, "states_at_fermi_level_per_eV_per_atom": 0.28, "unenhanced_sommerfeld_coefficient_mJ_per_K2_per_mol_of_atoms": 0.67, "density_g_per_cm3": 13.83, "volume_Å3_per_atom": 17.71, "magnetic_order": "none", "formation_energy_with_spin_orbit_eV_per_atom": -0.178, "band_gap_with_spin_orbit_eV": 0.0, "states_at_fermi_level_with_spin_orbit_per_eV_per_atom": 0.29, "dimensions_of_bonding": 3, "is_polar": false, "nearest_neighbours_Å": {"Au–Ge": 2.63, "Mg–Au": 2.85}, "neighbours": {"Mg": "10 Au at 2.85 to 2.90 Å and 3 Ge (1 at 3.21 and 2 at 3.40 Å)", "Au1": "2 Ge at 2.82 and 2.96 Å, 6 Au at 2.84 to 3.02 Å and 3 Mg (1 at 2.87, 1 at 2.89 and 1 at 2.90 Å)", "Au2": "3 Ge (1 at 2.63, 1 at 2.92 and 1 at 3.13 Å), 6 Au at 2.84 to 3.02 Å and 2 Mg at 2.85 and 2.87 Å", "Ge": "10 Au at 2.63 to 3.13 Å and 3 Mg (1 at 3.21 and 2 at 3.40 Å)"}, "lowest_mixture_of_other_formulas": [{"formula": "Mg2Au9", "space_group": "C2/m", "share_of_atoms": 0.524, "formation_energy_eV_per_atom": -0.304, "structure_is_by_analogy": true}, {"formula": "Mg3Au10", "space_group": "P6_3/m", "share_of_atoms": 0.309, "formation_energy_eV_per_atom": -0.382, "structure_is_by_analogy": true}, {"formula": "Ge", "share_of_atoms": 0.167}], "energy_above_that_mixture_meV_per_atom": 100}, "notes_on_the_results": {"notes": ["DFT reaches this structure both by itself and after a learned potential has taken the relaxation's first steps. No distortion of lower symmetry was looked for, except any that an order of spins or orbitals brings, so the crystal may be unstable against one.", "No lower state came from starting with parallel spins."]}, "run_times": {"relaxation_and_ground_state": ["The learned potential PET-MAD, first guess at the structure, which DFT may not use (12 atoms): 9 s on 4 vCPUs (AMD EPYC).", "r²SCAN single point, 3 runs (12 atoms): from 22 s (180 k-points, light settings) to 30 s (48 k-points, spin-polarised) on 4 vCPUs (Intel Xeon), summing to 76 s.", "r²SCAN single point, 3 runs (12 atoms): from 12 s (180 k-points, spin-polarised, light settings) to 16 s (432 k-points) on 16 vCPUs (Intel Xeon), summing to 42 s.", "r²SCAN relaxation, 5 runs (12 atoms): from 11 s (72 k-points, 4 steps) to 39 s (432 k-points, 6 steps) on 16 vCPUs (Intel Xeon), summing to 2.3 min.", "r²SCAN single point with band energies (12 atoms, 243 k-points, bands at 338 k-points): 19 s on 16 vCPUs (Intel Xeon).", "r²SCAN single point with density of states (12 atoms, 108 k-points, 864-point k-mesh for the density of states): 14 s on 16 vCPUs (AMD EPYC).", "r²SCAN+SOC single point with density of states (12 atoms, 108 k-points, 864-point k-mesh for the density of states): 77 s on 16 vCPUs (Intel Xeon).", "Together these used 82 vCPU-minutes."]}}